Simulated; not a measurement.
{"formula": "Cs2NaPuF6", "space_group": "Fm-3m", "property": "orbital make-up of the electronic states", "method": {"name": "r²SCAN+U (U = 1 eV on Pu), with Löwdin's projections of the states", "program": "dft", "known_error": "We haven't tested it with a U on an f shell, and without a U another choice of orbitals often changes a share by 10 to 60% of itself, and typically moves a centre by 0.1 eV, or by 0.3 for an early metal's d and 0.7 for a metal's p."}, "notes": ["The DFT code projects the states on free atoms' orbitals, made orthogonal by Löwdin's method, and our own script averages over energy, so counts and shares are approximate.", "A shell's centre is the mean energy of the middle 80% of its filled states, over all its element's atoms, and its marks are the means around their 10% and 90% points. Its count includes its share of the bonds, so a formally empty shell has one too.", "What a shell has below the lowest energy that is counted, as in the 2s bands of N, O and F, is left out, so its count can be short.", "Energies are from the valence-band top, and states are counted down to −12 eV, or −17 for Cs 5p. A shell may have gaps between its marks, so its centre is a mean and needn't be a level. Weight in a distant band can pull a mark far out, and the centre too.", "The U lowers the filled states of the shell that it acts on and raises the empty ones, so these figures depend on its size.", "In reality the 5f states of Pu are much changed by spin–orbit coupling and by correlation, which are left out, so their figures are only a rough guide.", "The shares of the highest filled and the lowest empty state are means over any states that are degenerate with them. Those within 0.3 eV can differ, since a flatter band nearby can outweigh that state.", "The rest of the states lies in shells that aren't named, such as most elements' outer s, or in no orbital, as between the atoms. Most metals' empty p shells aren't projected on, so their neighbours' counts and shares take in part of that weight.", "The empty d shell of Cs isn't projected on, so the other atoms' shares take in part of that weight.", "The d shell of Pu is wide enough to take in part of the neighbours' states, so its weight in the filled states can be too high.", "These states are calculated without spin–orbit coupling, which would split Cs 5p.", "The remaining notes are on the crystal's structure and ground state.", "With spin–orbit coupling a gap in r²SCAN+U is usually too narrow, so it needn't be nearer the real one than the gap without.", "r²SCAN+U can choose the wrong magnetic order, or give one to a crystal that really has none."], "caution": "The crystal's structure or ground state is in some doubt; see the notes after the results.", "structure": {"cell": {"a": 9.188}, "sites": [["Cs", "8c", 0.25, 0.25, 0.25], ["Na", "4a", 0, 0, 0], ["Pu", "4b", 0.5, 0.5, 0.5], ["F", "24e", 0.2512, 0, 0]], "relaxed_in": "r²SCAN+U (U = 1 eV on Pu)", "starting_structure": "a calculated one from the Alexandria database"}, "values": {"filled_shells": {"Cs 5p": {"electrons_per_atom": 5.9, "centre_eV": -8.74, "lower_mark_eV": -9.0, "upper_mark_eV": -7.8}, "Pu 6d": {"electrons_per_atom": 1.0, "centre_eV": -5.86, "lower_mark_eV": -8.9, "upper_mark_eV": -5.0}, "Pu 5f": {"electrons_per_atom": 5.2, "centre_eV": -0.37, "lower_mark_eV": -3.0, "upper_mark_eV": 0.0}, "F 2p": {"electrons_per_atom": 5.6, "centre_eV": -4.95, "lower_mark_eV": -5.8, "upper_mark_eV": -4.5}}, "shares_within_0.3_eV_of_the_valence_band_top_percent": {"Pu 5f": 96, "F 2p": 4, "the rest": 1}, "shares_within_0.3_eV_of_the_conduction_band_bottom_percent": {"Pu 5f": 93, "F 2p": 5, "the rest": 2}, "shares_of_the_highest_filled_state_percent": {"Pu 5f": 99, "the rest": 1}, "shares_of_the_lowest_empty_state_percent": {"Pu 5f": 93, "F 2p": 4, "the rest": 2}, "other_spins_edge_below_the_valence_band_top_eV": 4.32, "other_spins_edge_above_the_conduction_band_bottom_eV": 0.98, "top_and_bottom_have_opposite_spins": false}, "ground_state": {"method": "r²SCAN+U", "program": "dft", "energy_above_hull_meV_per_atom": 8, "magnetic_order": "ferromagnetic", "kind_of_order_is_decided_in_this_method": false}, "notes_on_the_results": {"notes": ["The highest energy at which Cs 5p holds most of the states is −8.45 eV, and the next band begins 2.20 eV above that.", "The remaining notes are on the crystal's structure and ground state.", "The ground state's moments on plutonium are the spins alone, without the orbital moments that spin–orbit coupling brings. The real moments on plutonium, and their order, may be quite different, or they may vanish.", "The magnetic order is undecided, since the lowest states are too close to rank with confidence.", "An order of the f orbitals strains the crystal by up to 0.6% and shifts atoms by up to 0.02 Å, which is averaged out in the structure that is given.", "The electrons with a U may settle in several states, and this is the lowest that a search found in this cell."]}, "run_times": {"this_property": ["r²SCAN+U single point with density of states (10 atoms, 6×6×6 k-mesh, 12×12×12 k-mesh for the density of states, spin-polarised): 48 s on 16 vCPUs (Intel Xeon)."]}}